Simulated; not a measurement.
{"formula": "CaOBr2", "space_group": "Cm", "property": "orbital make-up of the electronic states", "method": {"name": "r²SCAN, with Löwdin's projections of the states", "program": "our DFT code", "known_error": "In our tests on 61 crystals, our DFT code and VASP agreed within 0.05 eV on a centre and 1 point on a share nine times in ten, but another choice of orbitals often changes a share by 10 to 60% of itself, and typically moves a centre by 0.1 eV, or by 0.3 for an early metal's d and 0.7 for a metal's p."}, "notes": ["Our DFT code projects the states on free atoms' orbitals, made orthogonal by Löwdin's method, and our own script averages over energy, so counts and shares are approximate.", "A shell's centre is the mean energy of the middle 80% of its filled states, over all its element's atoms, and its marks are the means around their 10% and 90% points. Its count includes its share of the bonds, so a formally empty shell has one too.", "What a shell has below the lowest energy that is counted, as in the 2s bands of N, O and F, is left out, so its count can be short.", "Energies are from the valence-band top, and states are counted down to −12 eV. A shell may have gaps between its marks, so its centre is a mean and needn't be a level. Weight in a distant band can pull a mark far out, and the centre too.", "The shares of the highest filled and the lowest empty state are means over any states that are degenerate with them. Those within 0.3 eV can differ, since a flatter band nearby can outweigh that state.", "The rest of the states lies in shells that aren't named, such as most elements' outer s, or in no orbital, as between the atoms. Most metals' empty p shells aren't projected on, so their neighbours' counts and shares take in part of that weight.", "The empty d shell of Ca is projected on for the shares, and not for the counts.", "The d shell of Ca is wide enough to take in part of the neighbours' states, so its weight in the filled states can be too high.", "These states are calculated without spin–orbit coupling, which would split Br 4p.", "The remaining notes are on the crystal's structure and ground state.", "The gap of a halide in r²SCAN is typically 25 to 35% too narrow, by our tests."], "structure": {"cell": {"a": 6.794, "b": 4.005, "c": 7.706, "beta": 112.81}, "sites": [["Ca", "2a", 0, 0, 0], ["O", "2a", 0.299, 0, 0.9071], ["Br", "2a", 0.1039, 0, 0.6545], ["Br", "2a", 0.7747, 0, 0.2597]], "relaxed_in": "r²SCAN", "starting_structure": "a calculated one from the Open Quantum Materials Database"}, "values": {"filled_shells": {"O 2p": {"electrons_per_atom": 4.9, "centre_eV": -2.94, "lower_mark_eV": -5.0, "upper_mark_eV": -0.6}, "Br 4p": {"electrons_per_atom": 5.2, "centre_eV": -1.82, "lower_mark_eV": -4.4, "upper_mark_eV": -0.5}}, "shares_within_0.3_eV_of_the_valence_band_top_percent": {"Br 4p": 75, "O 2p": 23, "Ca 3d": 2, "the rest": 1}, "shares_within_0.3_eV_of_the_conduction_band_bottom_percent": {"Br 4p": 48, "O 2p": 25, "Ca 3d": 4, "the rest": 23}, "shares_of_the_highest_filled_state_percent": {"Br 4p": 79, "O 2p": 20, "the rest": 1}, "shares_of_the_lowest_empty_state_percent": {"Br 4p": 45, "O 2p": 23, "Ca 3d": 3, "the rest": 29}}, "ground_state": {"method": "r²SCAN", "program": "our DFT code", "energy_above_hull_meV_per_atom": 37, "magnetic_order": "none"}, "run_times": {"this_property": ["Our DFT code, r²SCAN single point with density of states, 2 runs (4 atoms, 8×8×8 k-mesh, 17×17×17 k-mesh for the density of states): 13 s each on 16 vCPUs (AMD EPYC).", "Of these, the runs added for the analysis of the shells (methods run: r²SCAN) used 3.5 vCPU-minutes.", "Of these, the runs added for the analysis of the band edges (methods run: r²SCAN) used 3.5 vCPU-minutes.", "A calculation may also rest on runs that weren't added for it."]}}